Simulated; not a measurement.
{"formula": "CaZn2In", "space_group": "Fm-3m", "property": "relaxed structure and formation energy", "method": {"name": "r²SCAN", "program": "dft", "known_error": "On alloys and other crystals with few anions or none in our tests, it missed measured formation enthalpies by 0.05 eV per atom and volumes by 1.5% on average. Its competing phases and elements may have used any of our builds. Put on one zero, their energies agreed within 0.13 meV per atom in nine of ten, but about one magnetic run in fifty ended in another state."}, "notes": ["A learned potential took the relaxation's first steps, and DFT finished it. No distortion of lower symmetry was looked for, except any that an order of spins or orbitals brings, so the crystal may be unstable against one.", "The hull is built from a list of measured and predicted phases of these elements, in the same method. Most of those were relaxed by a learned potential and then loosely by DFT, which in a few left the potential's cell as it was.", "The states at the Fermi level are averaged over about 0.1 eV.", "The formation energy is relative to fcc Ca, hcp Zn and tetragonal In.", "Our list of phases has no other structure of this formula, so none was compared."], "values": {"formation_energy_eV_per_atom": -0.258, "energy_above_hull_meV_per_atom": 140, "cohesive_energy_eV_per_atom": 2.11, "band_gap_eV": 0.0, "states_at_fermi_level_per_eV_per_atom": 0.27, "unenhanced_sommerfeld_coefficient_mJ_per_K2_per_mol_of_atoms": 0.63, "density_g_per_cm3": 5.86, "volume_Å3_per_atom": 20.23, "magnetic_order": "none", "dimensions_of_bonding": 3, "is_polar": false, "nearest_neighbours_Å": {"Ca–Zn": 2.97, "Zn–In": 2.97}, "neighbours": {"Ca": "8 Zn at 2.97 Å and 6 In at 3.43 Å", "Zn": "4 Ca at 2.97 Å and 4 In at 2.97 Å", "In": "8 Zn at 2.97 Å and 6 Ca at 3.43 Å"}, "shortest_distances_of_other_pairs_Å": {"Zn–Zn": 3.43}, "lowest_mixture_of_other_formulas": [{"formula": "CaZn5", "space_group": "P6/mmm", "share_of_atoms": 0.5, "formation_energy_eV_per_atom": -0.263, "structure_is_from": "the Materials Project"}, {"formula": "CaIn2", "space_group": "P6_3/mmc", "share_of_atoms": 0.25, "formation_energy_eV_per_atom": -0.594, "structure_is_from": "the Materials Project"}, {"formula": "CaZnIn", "space_group": "Pnma", "share_of_atoms": 0.25, "formation_energy_eV_per_atom": -0.47, "structure_is_from": "OQMD"}], "energy_above_that_mixture_meV_per_atom": 140}, "structure": {"cell": {"a": 6.866}, "sites": [["Ca", "4a", 0, 0, 0], ["Zn", "8c", 0.25, 0.25, 0.25], ["In", "4b", 0.5, 0.5, 0.5]], "relaxed_in": "r²SCAN", "before_relaxation": {"source": "a calculated one from the Alexandria database", "space_group": "Fm-3m", "cell": {"a": 6.972}, "sites": [["Ca", "4a", 0, 0, 0], ["Zn", "8c", 0.25, 0.25, 0.25], ["In", "4b", 0.5, 0.5, 0.5]]}}, "notes_on_the_results": {"notes": ["The relaxed crystal is itself among the listed phases, one built by analogy with a form of CaHg₂In.", "No lower state came from starting with parallel spins."]}, "run_times": {"relaxation_and_ground_state": ["The learned potential PET-MAD, first guess at the structure, which DFT may not use (4 atoms): 10 s on 4 vCPUs (Intel Xeon).", "r²SCAN single point, 4 runs (4 atoms): from 4 s (7×7×7 k-mesh, light settings) to 8 s (5×5×5 k-mesh, spin-polarised) on 4 vCPUs (Intel Xeon), summing to 24 s.", "r²SCAN relaxation, 2 runs (4 atoms, 4 steps): 6 s (8×8×8 k-mesh) and 13 s (14×14×14 k-mesh) on 4 vCPUs (Intel Xeon).", "r²SCAN single point with band energies (4 atoms, 8×8×8 k-mesh, bands at 108 k-points): 7 s on 4 vCPUs (Intel Xeon).", "Together these used 4.0 vCPU-minutes."]}}